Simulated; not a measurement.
{"formula": "CaMg2WN4", "space_group": "Pmn2_1", "property": "Seebeck coefficient against doping and temperature", "of": {"carriers": "electrons"}, "method": {"name": "Boltzmann equation at a constant relaxation time, on r²SCAN's bands with spin–orbit coupling", "program": "The DFT code and BoltzTraP2 26.3.1", "known_error": "In our only tests with gaps over 1 eV in r²SCAN, on three oxides and TiCoSb, whose gaps reach 2.2 eV, it fell short of all 14 measured coefficients, typically by a third."}, "notes": ["BoltzTraP2 interpolated the bands from 234 k-points that symmetry leaves distinct, and misses further points near the edges by about 2 meV.", "Each mass is that of one parabolic band with as many electrons and the same conductivity or Seebeck coefficient.", "The values without an axis are for grains of all orientations side by side.", "While one sign of carrier conducts, the coefficient depends on how the relaxation time changes with energy, and not on its length. The second set of values has scattering in proportion to the density of states, which in doped crystals missed measurements by more, nearly always falling short, and sometimes had the wrong sign.", "Doping only moves the Fermi level in the static crystal's bands, which is crude at 10²¹ per cm³. Phonon drag and polarons are left out, and whether the crystal can be so doped or so heated isn't calculated.", "The remaining notes are on the crystal's structure and ground state.", "The gap in r²SCAN is typically 20 to 30% too narrow, by our tests."], "caution": "Some of these results are doubtful; see the notes after them.", "values": {"net_doping_per_cm3": [1e+18, 1e+19, 1e+20, 1e+21], "seebeck_coefficient_microvolt_per_K": {"300 K": [-574, -377, -197, -103], "600 K": [-719, -521, -329, -165], "900 K": [-785, -587, -390, -204]}, "seebeck_coefficient_with_scattering_by_density_of_states_microvolt_per_K": {"300 K": [-507, -310, -116, 2], "600 K": [-606, -408, -213, -50], "900 K": [-680, -482, -285, -105]}, "seebeck_coefficient_by_axis_microvolt_per_K": {"a": {"300 K": [-558, -360, -178, -108], "600 K": [-716, -519, -329, -179], "900 K": [-794, -596, -400, -217]}, "b": {"300 K": [-565, -368, -183, -86], "600 K": [-698, -500, -308, -150], "900 K": [-777, -579, -383, -203]}, "c": {"300 K": [-594, -397, -220, -104], "600 K": [-728, -530, -336, -160], "900 K": [-782, -583, -386, -194]}}, "conductivity_over_relaxation_time_1e18_per_ohm_m_s": {"300 K": [0.021, 0.21, 2.0, 15], "600 K": [0.014, 0.14, 1.4, 11], "900 K": [0.01, 0.1, 1.0, 8.9]}, "conductivity_over_relaxation_time_by_axis_1e18_per_ohm_m_s": {"a": {"300 K": [0.024, 0.24, 2.2, 13], "600 K": [0.015, 0.15, 1.5, 12], "900 K": [0.011, 0.11, 1.1, 9.6]}, "b": {"300 K": [0.013, 0.13, 1.2, 7.1], "600 K": [0.0079, 0.079, 0.75, 5.6], "900 K": [0.0052, 0.052, 0.51, 4.3]}, "c": {"300 K": [0.025, 0.25, 2.5, 23], "600 K": [0.02, 0.2, 2.0, 17], "900 K": [0.015, 0.15, 1.4, 13]}}, "fermi_level_above_the_conduction_band_bottom_eV": {"300 K": [-0.11, -0.05, 0.02, 0.13], "600 K": [-0.29, -0.17, -0.05, 0.09], "900 K": [-0.52, -0.34, -0.16, 0.04]}, "conductivity_mass_in_electron_masses": {"300 K": [1.4, 1.4, 1.4, 1.9], "600 K": [1.9, 2.0, 2.0, 2.5], "900 K": [2.8, 2.8, 2.8, 3.2]}, "seebeck_mass_in_electron_masses": {"300 K": [1.9, 1.9, 2.0, 3.7], "600 K": [2.9, 2.9, 3.0, 3.5], "900 K": [3.2, 3.2, 3.2, 3.3]}, "highest_power_factor_over_relaxation_time_1e10_W_per_m_K2_s": {"300 K": 15, "600 K": 31, "900 K": 37}, "doping_at_that_power_factor_per_cm3": {"300 K": 1e+21, "600 K": 1e+21, "900 K": 1e+21}, "seebeck_coefficient_at_that_power_factor_microvolt_per_K": {"300 K": -103, "600 K": -165, "900 K": -204}, "gap_of_these_bands_eV": 3.76}, "structure": {"cell": {"a": 7.197, "b": 5.845, "c": 5.335}, "sites": [["Ca", "2a", 0, 0.1694, 0], ["Mg", "4b", 0.2469, 0.3308, 0.4832], ["W", "2a", 0, 0.8134, 0.474], ["N", "2a", 0, 0.1323, 0.5401], ["N", "2a", 0, 0.7845, 0.1272], ["N", "4b", 0.2122, 0.6686, 0.5949]], "relaxed_in": "r²SCAN", "starting_structure": "a calculated one from the Alexandria database"}, "ground_state": {"method": "r²SCAN", "program": "dft", "energy_above_hull_meV_per_atom": 1, "magnetic_order": "none"}, "notes_on_the_results": {"notes": ["The bands have a gap of 3.76 eV, against a gap of 3.77 eV without spin–orbit coupling.", "Within 0.3 eV of their bottom, the conduction bands have minima at Γ (one valley), at a point near k = (0.22, 0.5, 0) (2 valleys, in one spin–orbit branch, 0.09 eV higher), at a point near k = (0.13, 0, 0) (2 valleys, in one spin–orbit branch, 0.10 eV higher), at the zone-boundary point k = (0, 0.5, 0) (one valley, in one spin–orbit branch, 0.12 eV higher) and further off at other points. Here k is in the reciprocal axes of the conventional cell. Valleys with a barrier of under 15 meV between them count as one. Where the coupling parts the spins, a valley that is named for a point may lie beside it.", "The highest power factor is sought among the dopings of 10¹⁷ to 10²¹ per cm³ that give the coefficient the carriers' own sign, and leave the Fermi level within 0.5 eV of the gap. At 300, 600 and 900 K it is still rising at one of those limits."]}, "run_times": {"this_property": ["r²SCAN+SOC single point with band energies, 3 runs (16 atoms, 48 k-points): from 22 s (bands at 17 k-points) to 1.7 min (bands at 211 k-points) on 16 vCPUs (AMD EPYC), summing to 2.5 min.", "BoltzTraP2, band interpolation and Boltzmann transport (16 atoms, 34 bands, 234 irreducible k-points): 14 s on 4 vCPUs (AMD EPYC).", "BoltzTraP2, band interpolation and search for valleys (16 atoms, 34 bands, 234 irreducible k-points): 5 s on 4 vCPUs (AMD EPYC).", "Together these used 41 vCPU-minutes."]}}